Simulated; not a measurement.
{"formula": "BiOCl", "space_group": "P4/nmm", "property": "the electronic and static permittivities, Born charges and optical vibrations at Γ", "method": {"name": "the dielectric response, starting from the crystal as relaxed in HSE06+D3", "program": "our DFT code", "run_in": "HSE06+D3", "as_run": ["Our DFT code calculated the response to a field and the vibrations at Γ by perturbation theory in HSE06+D3, for the relaxed crystal."], "by_quantity": ["birefringence: HSE06+D3, of the electrons alone, at long wavelengths; in size", "refractive index: HSE06+D3, of the electrons alone, at long wavelengths"], "in_general": "Perturbation theory gives the electronic permittivity and, except in most magnets, the Born charges. Where it can't take the ground state's functional, another stands in. Harmonic vibrations give the ions' part. Against measurements, r²SCAN's electronic permittivity was typically 5% off (HSE06's 2%), at worst 31% high or 66% low, and the top frequency 3%. Across 120 crystals, r²SCAN's static permittivity was typically 4% off below 20, and 21% above. Our DFT code gives the electrons' response and force constants. A repeat uses VASP. Our own scripts take slopes where runs give only forces or Berry phases, impose symmetry and sum rules, find the modes, and apply Gonze and Lee's formulas."}, "notes": ["Our DFT code calculated the response to a field and the vibrations at Γ by perturbation theory in HSE06+D3, for the relaxed crystal."], "structure": {"origin_choice": 2, "cell": {"a": 3.854, "c": 7.255}, "sites": [["Bi", "2c", 0.25, 0.25, 0.1721], ["O", "2a", 0.75, 0.25, 0], ["Cl", "2c", 0.25, 0.25, 0.6465]], "relaxed_in": "HSE06+D3", "starting_structure": "a measured one from the Crystallography Open Database"}, "values": {"electronic_permittivity": 5.47, "static_permittivity": 39.7, "refractive_index": 2.339, "birefringence": 0.247, "lowest_optical_vibration_at_Γ_in_cm⁻¹": 71, "highest_vibration_at_Γ_without_the_longitudinal_shift_in_cm⁻¹": 501, "highest_vibration_at_Γ_with_the_longitudinal_shift_in_cm⁻¹": 564}, "notes_on_the_results": {"notes": ["Electronic permittivity ε∞, with the ions held: 5.85 in the plane of a and b and 4.71 along c, with a mean of 5.47. Well below the gap and above the vibrations, the mean gives a refractive index of 2.339, and the birefringence is 0.247, with the lower index for a field along c.", "Born charges in e, as means over directions: Bi +4.85 (principal values +3.71, +5.42 and +5.42), O −3.00 (principal values −3.36, −3.36 and −2.26), Cl −1.86 (principal values −2.06, −2.06 and −1.45).", "Static permittivity, with the ions free and the cell held: 53.4 in the plane of a and b and 12.3 along c, with a mean of 39.7. Of the 34.2 that the ions add to the mean, 27.7 comes from the vibration at 93 cm⁻¹ (kinetic energy 79% Cl and 18% Bi) and 4.01 from that at 294 cm⁻¹ (90% O). The polar vibrations' mean frequency, weighted by what each adds and taken over inverse squares, is 101 cm⁻¹.", "Optical vibrations at Γ, without the longitudinal shift, in cm⁻¹: 71 (×2), 93* (×2), 138*, 155, 159 (×2), 209, 294* (×2), 412, 463 (×2), 501*. Those marked * are infrared-active. The lowest one's kinetic energy is 100% Bi, and the highest one's 93% O. With the field that a long polar wave brings, the highest frequency in any direction is 564 cm⁻¹."]}, "run_times": {"this_calculation": ["Our DFT code, HSE06+D3 DFPT Γ-point phonons with their ground state (6 atoms, 108 k-points): 99 s on 16 vCPUs (AMD EPYC).", "Our DFT code, HSE06 single point (6 atoms, 32 k-points): 7 s on 16 vCPUs (Intel Xeon).", "Our DFT code, HSE06 DFPT permittivity and Born charges with their ground state (6 atoms, 32 k-points, 256-point k-mesh for the field's response in a reduced basis, 18-point k-mesh for the exact exchange in that response): 17 min on 16 vCPUs (Intel Xeon).", "Together these used 4.9 vCPU-hours."]}}